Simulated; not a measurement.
{"formula": "Rb3Nb2S11", "space_group": "P2_1/c", "property": "effective masses", "method": {"name": "r²SCAN+rVV10 without spin–orbit coupling or phonons, as the bare bands' conductivity masses, averaged over each edge's carriers at 300 K", "program": "The DFT code and BoltzTraP2 26.3.1"}, "notes": ["A carrier's mass is the harmonic mean over directions.", "The distance to the next band is the least at one k-point, among the states within 0.1 eV of the edge.", "A density-of-states mass gives the effective density of states at 300 K, and can lie under the conductivity mass where a band isn't parabolic.", "Values are capped at 50 mₑ. A heavier mass is only rough, and the interpolation's noise can make it far too light.", "Coordinates of k are in the reciprocal axes of the conventional cell.", "The remaining notes are on the crystal's structure and ground state.", "The gap in r²SCAN+rVV10 is typically 20 to 30% too narrow, by our tests."], "caution": "Some of these results are doubtful; see the notes after them.", "values": {"electron_mass_mₑ": 6.6, "electron_masses_by_direction_mₑ": {"at 6° from the normal to the bc plane": 4.0, "along b": 7.7, "at 6° from c": 13}, "electron_density_of_states_mass_mₑ": 7.1, "effective_density_of_conduction_states_at_300_K_per_cm3": 4.7e+20, "conduction_bottom_at": "near k = (0.49, 0.18, 0.02)", "distance_to_the_next_conduction_band_eV": 0.0, "hole_mass_mₑ": 8.2, "hole_masses_by_direction_mₑ": {"along b": 4.1, "at 3° from c": 9.5, "at 3° from the normal to the bc plane": "over 50"}, "hole_density_of_states_mass_mₑ": 5.5, "effective_density_of_valence_states_at_300_K_per_cm3": 3.2e+20, "valence_top_at": "Γ", "distance_to_the_next_valence_band_eV": 0.0}, "structure": {"cell": {"a": 11.738, "b": 7.973, "c": 19.13, "beta": 104.83}, "sites": [["Rb", "4e", 0.0051, 0.1707, 0.3414], ["Rb", "4e", 0.2313, 0.1839, 0.1159], ["Rb", "4e", 0.4548, 0.148, 0.356], ["Nb", "4e", 0.1994, 0.7316, 0.995], ["Nb", "4e", 0.2873, 0.6344, 0.3357], ["S", "4e", 0.0038, 0.1254, 0.5151], ["S", "4e", 0.0796, 0.5126, 0.4529], ["S", "4e", 0.1023, 0.7268, 0.8382], ["S", "4e", 0.2002, 0.6069, 0.7763], ["S", "4e", 0.2247, 0.081, 0.762], ["S", "4e", 0.2583, 0.0536, 0.4712], ["S", "4e", 0.2548, 0.0059, 0.9497], ["S", "4e", 0.2623, 0.7359, 0.6137], ["S", "4e", 0.3752, 0.6359, 0.9603], ["S", "4e", 0.4771, 0.7137, 0.3127], ["S", "4e", 0.4885, 0.5618, 0.4027]], "relaxed_in": "r²SCAN+rVV10", "starting_structure": "a measured one from the Crystallography Open Database"}, "ground_state": {"method": "r²SCAN+rVV10", "program": "dft", "energy_above_hull_meV_per_atom": 0, "magnetic_order": "none"}, "notes_on_the_results": {"notes": ["Holes, whose edge lies at Γ: 4.14 mₑ along b, 9.49 at 3° from c and 56 at 3° from the normal to the bc plane, with a harmonic mean of 8.22. Their density-of-states mass, with all bands and valleys, is 5.45 mₑ. At the edge's own wavevector, the next band lies 0.06 eV lower. Among the states within 0.1 eV of the edge, that vertical distance falls to zero."], "on_the_method": {"known_error": "We have no test on bands as narrow as its electrons' and holes', whose masses depend strongly on the functional, and whose real carriers often hop as small polarons."}}, "run_times": {"this_property": ["r²SCAN+rVV10 single point with band energies, 7 runs (64 atoms, 9 k-points): from 16 s (bands at 1 k-point) to 13 min (bands at 320 k-points) on 16 vCPUs, summing to 30 min.", "BoltzTraP2, band interpolation and Boltzmann transport (64 atoms, 22 bands, 377 irreducible k-points): 6 s on 4 vCPUs (AMD EPYC).", "Together these used 8.1 vCPU-hours."]}}